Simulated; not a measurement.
{"formula": "Ag2Sc2ZrS6", "space_group": "P-31m", "property": "Seebeck coefficient against doping and temperature", "of": {"carriers": "electrons"}, "method": {"name": "Boltzmann equation at a constant relaxation time, on r²SCAN's bands with spin–orbit coupling", "program": "The DFT code and BoltzTraP2 26.3.1", "known_error": "In our only tests with gaps over 1 eV in r²SCAN, on three oxides and TiCoSb, whose gaps reach 2.2 eV, it fell short of all 14 measured coefficients, typically by a third."}, "notes": ["BoltzTraP2 interpolated the bands from 372 k-points that symmetry leaves distinct, and misses further points near the edges by about 1 meV.", "Each mass is that of one parabolic band with as many electrons and the same conductivity or Seebeck coefficient. Those are of the electrons alone, and count the undoped crystal's own among them.", "The values without an axis are for grains of all orientations side by side.", "While one sign of carrier conducts, the coefficient depends on how the relaxation time changes with energy, and not on its length. The second set of values has scattering in proportion to the density of states, which in doped crystals missed measurements by more, nearly always falling short, and sometimes had the wrong sign.", "The highest power factor is sought among the dopings of 10¹⁷ to 10²¹ per cm³ that give the coefficient the carriers' own sign, and leave the Fermi level within 0.5 eV of the gap.", "Doping only moves the Fermi level in the static crystal's bands, which is crude at 10²¹ per cm³. Phonon drag and polarons are left out, and whether the crystal can be so doped or so heated isn't calculated.", "The remaining notes are on the crystal's structure and ground state.", "r²SCAN puts Cu's and Ag's filled d levels too high, so such a compound's gap is typically 0.6 to 1.1 eV too narrow, and can close."], "caution": "Some of these results are doubtful; see the notes after them.", "values": {"net_doping_per_cm3": [1e+18, 1e+19, 1e+20, 1e+21], "seebeck_coefficient_microvolt_per_K": {"300 K": [-550, -354, -172, -52], "600 K": [-650, -452, -260, -100], "900 K": [-568, -508, -314, -139]}, "seebeck_coefficient_with_scattering_by_density_of_states_microvolt_per_K": {"300 K": [-486, -291, -116, -29], "600 K": [-584, -387, -197, -57], "900 K": [-551, -444, -251, -88]}, "seebeck_coefficient_by_axis_microvolt_per_K": {"a": {"300 K": [-552, -356, -174, -55], "600 K": [-654, -456, -264, -106], "900 K": [-620, -515, -321, -147]}, "c": {"300 K": [-544, -348, -166, -43], "600 K": [-637, -439, -246, -77], "900 K": [-402, -481, -288, -103]}}, "conductivity_over_relaxation_time_1e18_per_ohm_m_s": {"300 K": [0.044, 0.44, 4.2, 32], "600 K": [0.038, 0.38, 3.7, 31], "900 K": [0.039, 0.34, 3.3, 29]}, "conductivity_over_relaxation_time_by_axis_1e18_per_ohm_m_s": {"a": {"300 K": [0.049, 0.49, 4.7, 38], "600 K": [0.044, 0.44, 4.3, 37], "900 K": [0.045, 0.4, 3.9, 35]}, "c": {"300 K": [0.033, 0.33, 3.1, 21], "600 K": [0.026, 0.26, 2.5, 19], "900 K": [0.028, 0.21, 2.1, 16]}}, "undoped_seebeck_coefficient_microvolt_per_K": {"600 K": 120, "900 K": 110}, "undoped_seebeck_coefficient_with_scattering_by_density_of_states_microvolt_per_K": {"600 K": -192, "900 K": -35}, "undoped_seebeck_coefficient_by_axis_microvolt_per_K": {"a": {"600 K": -132, "900 K": -77}, "c": {"600 K": 528, "900 K": 425}}, "undoped_conductivity_over_relaxation_time_1e18_per_ohm_m_s": {"600 K": 0.00032, "900 K": 0.021}, "undoped_conductivity_over_relaxation_time_by_axis_1e18_per_ohm_m_s": {"a": {"600 K": 0.00029, "900 K": 0.02}, "c": {"600 K": 0.00036, "900 K": 0.024}}, "undoped_carriers_of_each_sign_per_cm3": {"600 K": 3800000000000000.0, "900 K": 2.8e+17}, "fermi_level_above_the_conduction_band_bottom_eV": {"300 K": [-0.1, -0.04, 0.04, 0.19], "600 K": [-0.26, -0.14, -0.01, 0.18], "900 K": [-0.44, -0.27, -0.08, 0.15]}, "conductivity_mass_in_electron_masses": {"300 K": [0.64, 0.64, 0.67, 0.88], "600 K": [0.74, 0.74, 0.76, 0.92], "900 K": [0.84, 0.84, 0.86, 0.98]}, "seebeck_mass_in_electron_masses": {"300 K": [1.6, 1.6, 1.6, 1.8], "600 K": [1.7, 1.7, 1.7, 1.8], "900 K": [1.7, 1.8, 1.8, 1.8]}, "highest_power_factor_over_relaxation_time_1e10_W_per_m_K2_s": {"300 K": 13, "600 K": 34, "900 K": 56}, "doping_at_that_power_factor_per_cm3": {"300 K": 2e+20, "600 K": 5e+20, "900 K": 8e+20}, "seebeck_coefficient_at_that_power_factor_microvolt_per_K": {"300 K": -125, "600 K": -146, "900 K": -151}, "gap_of_these_bands_eV": 1.14}, "structure": {"cell": {"a": 6.403, "c": 6.392}, "sites": [["Ag", "2c", "1/3", "2/3", 0], ["Sc", "2d", "1/3", "2/3", 0.5], ["Zr", "1b", 0, 0, 0.5], ["S", "6k", 0.3311, 0, 0.2726]], "relaxed_in": "r²SCAN", "starting_structure": "a calculated one from the Alexandria database"}, "ground_state": {"method": "r²SCAN", "program": "dft", "energy_above_hull_meV_per_atom": 19, "magnetic_order": "none"}, "notes_on_the_results": {"notes": ["The undoped crystal's own electrons and holes change the coefficient by 10 μV/K or more up to 10¹⁸ per cm³ at 900 K, and the second set's often at heavier doping and lower temperature too. Those values hang on the gap, and on giving electrons and holes the same relaxation time. r²SCAN usually makes a gap too narrow. HSE06 gives these bands a gap of 1.69 eV.", "The bands have a gap of 1.14 eV, against a gap of 1.15 eV without spin–orbit coupling.", "Within 0.3 eV of their bottom, the conduction bands have minima at L (3 valleys) and at a point near k = (0.67, −0.33, 0.47) (2 valleys, 0.18 eV higher). Here k is in the reciprocal axes of the conventional cell. Valleys with a barrier of under 15 meV between them count as one.", "The undoped values hang on the gap, and the coefficient above all on the assumption that electrons and holes have the same relaxation time. At 600 and 900 K the two sets disagree even in its sign, so the bands alone don't settle it. At 600 K they hold only for a perfect crystal, since a real one's defects can outnumber so few carriers. At 600 K the coefficient can be tens of μV/K off, since the sums count no state over 18 kT from the Fermi level. At 300 K the gap is too wide for the sums to give them."]}, "run_times": {"this_property": ["r²SCAN+SOC single point with band energies, 3 runs (11 atoms, 4×4×4 k-mesh): from 10 s (bands at 33 k-points) to 35 s (bands at 159 k-points) on 16 vCPUs, summing to 75 s.", "BoltzTraP2, band interpolation and Boltzmann transport (11 atoms, 8 bands, 372 irreducible k-points): 4 s on 4 vCPUs (AMD EPYC).", "BoltzTraP2, band interpolation and search for valleys (11 atoms, 8 bands, 372 irreducible k-points): 2 s on 4 vCPUs (AMD EPYC).", "Together these used 20 vCPU-minutes."]}}